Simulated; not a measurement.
{"fragment": "Hf(NH)Br3", "formula": "HfHNBr3", "face": "HfN(100)", "about": "Part of a network of reactions for the thermal atomic layer deposition of HfN on itself. The slab was cut from the crystal at rev-vdW-DF2's lattice (a = 4.529 Å), and is 6.9 Å thick, with its lowest 50% of atoms held and Hf and N outermost. In rev-vdW-DF2 it had the lowest surface energy of 6 endings with the film's own formula, of 6 low-index faces that aren't polar, each in its smallest cell. In rev-vdW-DF2's tests of this slab with Cl, CO and an adatom, a finer k-mesh than the energies' moved an energy of adsorption by up to 0.02 eV (1.1%), a wider cell (where the site was the same) by 0.01 eV (0.6%), and more held layers by 0.07 eV (3.0%), where the percentages are of those energies' mean size. Its low work function can bring the program's warning of density in the vacuum, but 7.5 Å more vacuum moved the energies of NH₃, NH₂ and Br by at most 0.001 eV (0.1% of their binding). Vibrations are taken on a rigid slab, so by the reduced mass the stretch of a bond to one of its N, other than H's, can be a quarter or more too low.", "method": "Plane-wave PAW DFT. rev-vdW-DF2 made the structures and vibrations, from starts that learned potentials proposed, and r²SCAN+rVV10, optB88-vdW and RPBE are single points on those structures. optB88-vdW is close kin to rev-vdW-DF2, so their agreement shows little, and RPBE has no dispersion, so it binds large fragments too weakly. A star marks what is adsorbed. Each fragment is alone in its cell on a clean face, where a film that grows is crowded and rough. Energies are electronic, with no zero-point energy unless they say so. The slab is Hf40N40, with its lowest 40 atoms held, in a cell of 1.03 nm² by 25 Å, with a dipole correction. Its k-mesh is 2×2 shifted for structures and 3×3 for energies, which are extrapolated from a Gaussian smearing of 0.2 eV. Each energy had a search for lower electronic states. rev-vdW-DF2's also tested for a magnet, and the other methods have spin only where it found one. Free molecules and solids were relaxed in rev-vdW-DF2 too, in cells and meshes of their own, and each method has one cutoff for them and the slab. Atoms count as bonded within 1.22 times the sum of their covalent radii plus 0.1 Å, and hollows of different stacking aren't told apart. Wavenumbers are with the slab held still, so by the reduced mass the stretch of a bond to one of its atoms is too low, by up to about half where that atom is much the lighter.", "search": "The learned potential PET-MAD relaxed 112 starts, which were made by docking it at random sites. It then tried 96 changes to the lowest. Another learned potential relaxed 144 more starts. DFT relaxed 2 of the proposed structures.", "known_errors": ["Against 9 binding energies of H, O and small molecules on Ru, Rh and Ir, derived from measurements, the mean absolute error was 0.33 eV (29% of the mean size) in rev-vdW-DF2, 0.49 (43%) in r²SCAN+rVV10, 0.33 (29%) in optB88-vdW and 0.29 (25%) in RPBE. In rev-vdW-DF2, all of them were too strong. RPBE's error is mostly that of NH₃ and two alkanes, which it binds too weakly or not at all. In rev-vdW-DF2, 7 differences between them of over 0.2 eV (0.61 on average) were 25% off, and 100% had the right sign. So rev-vdW-DF2 missed our pass mark (0.2 eV and 25%, with differences under 50% off and 85% right in sign). Trends between faces are barely tested. No measured case had a halogen, a precursor or a large ligand, or was on Mo or a compound.", "In all 26 whole reactions that were checked against tabulated enthalpies (of metal halides, carbonyls and RuO₄), all four methods put the way from the gaseous precursor to the film too far uphill, by a mean 1.6 to 1.9 eV a molecule (47% to 57% of the mean size). Their spread doesn't show this error, and how it's shared among the steps is unknown.", "A random 75 early fragments were searched again, about three times as hard and from another seed. In rev-vdW-DF2 that found a state over 0.1 eV lower (3% of a mean formation energy) in 6 of them, by at most 0.8 eV. The larger ones among them had had about 50 to 65 starts on PET-MAD, where later ones have 112."], "first_starts_that_became_something_else_on_PET-MAD": {"HfBr3* + NH*": 1}, "formation_energy_eV": {"reaction": "Hf(solid) + 3 HBr(g) + NH3(g) → Hf(NH)Br3* + 2.5 H2(g)", "rev-vdW-DF2": -9.15, "r²SCAN+rVV10": -10.12, "optB88-vdW": -9.65, "RPBE": -7.39, "range": "2.73 eV, 30% of their mean size (0.97 eV without RPBE)", "signs": "agree"}, "in_rev-vdW-DF2": {"bonded": "Hf to 4 Hf and 1 N; Br to 1 Hf (×3); N to 1 Hf", "bonds_to_the_slab_Å": {"Hf1–N(s)": [2.11], "Hf1–Hf(s)": [3.07, 3.25, 3.25, 3.31], "Br2–Hf(s)": [2.78], "Br3–Hf(s)": [2.78], "Br4–Hf(s)": [2.78], "N5–Hf(s)": [2.12]}, "own_bonds_Å": {"Hf1–Br2": 2.77, "Hf1–Br3": 2.67, "Hf1–Br4": 2.67, "Hf1–N5": 1.98, "N5–H6": 1.02}, "bader_charge_e": -1.12, "bader_charges_e": {"Hf1": 1.96, "Br2": -0.69, "Br3": -0.66, "Br4": -0.66, "N5": -1.43, "H6": 0.35}, "work_function_eV": {"clean": 2.87, "with_it": 3.62}, "d_band_centre_of_the_bonded_atoms_when_clean_eV": 1.44, "largest_move_of_a_slab_atom_Å": 0.24, "wavenumbers_cm-1": "44 55 58 83 92 105 114 119 148 156 186 193 200 433 439 599 641 3427", "poses_and_their_eV_above_it_on_the_structures_mesh": [["Hf to 4 Hf and 1 N; Br to 1 Hf (×3); N to 1 Hf", 0.0], ["Hf to 4 Hf and 1 N; Br to 1 Hf (×2); N to 2 Hf", 1.36]], "structure_Å": "Hf1 0.00 0.00 2.21; Br2 -1.21 -2.44 2.74; Br3 2.29 -1.29 2.72; Br4 -2.41 1.05 2.72; N5 0.88 1.77 2.20; H6 1.20 2.46 2.89; Hf(s) -2.15 0.93 -0.04; Hf(s) -1.09 -2.19 -0.02; Hf(s) 2.03 -1.16 -0.04; Hf(s) 0.99 1.99 0.09; N(s) -0.05 -0.09 0.10"}, "run_times": ["a search for a fragment's poses with the learned potential PET-MAD (86 atoms): 477 s on 16 vCPUs (AMD EPYC).", "relaxations with a learned potential, and not DFT (86 atoms): 16 s on one shared H100.", "rev-vdW-DF2 relaxation of a slab, 3 runs (80 to 86 atoms): 41 to 369 s each on 16 vCPUs (AMD EPYC, Intel Xeon).", "rev-vdW-DF2 single point on a slab, with a search for lower electronic states, 3 runs (80 to 86 atoms): 50 to 641 s each on 16 vCPUs (AMD EPYC, Intel Xeon).", "r²SCAN+rVV10 single point on a slab, with a search for lower electronic states, 2 runs (80 to 86 atoms): 185 to 236 s each on 16 vCPUs (AMD EPYC).", "optB88-vdW single point on a slab, with a search for lower electronic states, 2 runs (80 to 86 atoms): 68 to 356 s each on 16 vCPUs (AMD EPYC, Intel Xeon).", "RPBE single point on a slab, with a search for lower electronic states, 2 runs (80 to 86 atoms): 60 to 69 s each on 16 vCPUs (AMD EPYC).", "rev-vdW-DF2 force constants of an adsorbate by finite differences in the DFT code (86 atoms): 1,183 s on 16 vCPUs (Intel Xeon)."]}